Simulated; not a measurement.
{"formula": "NaLuPd2F8", "space_group": "I422", "property": "relaxed structure and formation energy", "method": {"name": "r²SCAN", "program": "dft", "known_error": "On oxides and halides in our tests, it missed measured formation enthalpies by 0.07 eV per atom and volumes by 1% on average. Its competing phases and elements may have used any of our builds. Put on one zero, their energies agreed within 0.13 meV per atom in nine of ten, but about one magnetic run in fifty ended in another state."}, "notes": ["A learned potential took the relaxation's first steps, and DFT finished it. No distortion of lower symmetry was looked for, except any that an order of spins or orbitals brings, so the crystal may be unstable against one.", "The hull is built from a list of measured and predicted phases of these elements, in the same method. Most of those were relaxed by a learned potential and then loosely by DFT, which in a few left the potential's cell as it was.", "In our tests the cohesive energies of 22 transition metals missed by 0.4 eV per atom on average, and a compound carries its elements' errors in proportion.", "Through its 8 F, Na shares edges with 4 Lu, and corners with 8 Pd. Through its 8 F, Lu shares edges with 4 Na, and corners with 8 Pd. Through its 4 F, Pd shares corners with 4 Na and 4 Lu.", "Our list of phases has no other structure of this formula, so none was compared.", "In our tests on compounds of Rh, Ir, Pd, Pt or Au with oxygen or a halogen, the gap in r²SCAN was typically 30 to 50% narrower than HSE06's, which may itself be too wide."], "structure": {"cell": {"a": 5.443, "c": 10.461}, "sites": [["Na", "2a", 0, 0, 0], ["Lu", "2b", 0, 0, 0.5], ["Pd", "4d", 0, 0.5, 0.25], ["F", "16k", 0.1665, 0.3093, 0.6125]], "relaxed_in": "r²SCAN", "before_relaxation": {"source": "a calculated one, made by putting other elements into a structure from the Materials Project or the Crystallography Open Database and relaxing it with the learned potential PET-OMat", "space_group": "I422", "cell": {"a": 5.553, "c": 10.476}, "sites": [["Na", "2a", 0, 0, 0], ["Lu", "2b", 0, 0, 0.5], ["Pd", "4d", 0, 0.5, 0.25], ["F", "16k", 0.1613, 0.3067, 0.6121]]}}, "values": {"formation_energy_eV_per_atom": -2.652, "energy_above_hull_meV_per_atom": 30, "cohesive_energy_eV_per_atom": 4.37, "band_gap_eV": 1.34, "gap_is_direct": true, "least_direct_gap_eV": 1.34, "density_g_per_cm3": 6.03, "volume_Å3_per_atom": 12.91, "magnetic_order": "none", "dimensions_of_bonding": 3, "is_polar": false, "nearest_neighbours_Å": {"Pd–F": 1.99, "Lu–F": 2.25, "Na–F": 2.4}, "neighbours": {"Na": "8 F at 2.40 Å", "Lu": "8 F at 2.25 Å [LuF₈ square antiprism]", "Pd": "4 F at 1.99 Å [PdF₄ square]", "F": "1 Pd at 1.99 Å, 1 Lu at 2.25 Å and 1 Na at 2.40 Å"}, "shortest_distances_of_other_pairs_Å": {"Na–Pd": 3.77, "Lu–Pd": 3.77, "Na–Lu": 3.85, "Pd–Pd": 3.85}, "lowest_mixture_of_other_formulas": [{"formula": "PdF2", "space_group": "Pa-3", "share_of_atoms": 0.5, "formation_energy_eV_per_atom": -1.412, "structure_is_from": "the Materials Project"}, {"formula": "NaLuF4", "space_group": "P3", "share_of_atoms": 0.5, "formation_energy_eV_per_atom": -3.953, "structure_is_by_analogy": true}], "energy_above_that_mixture_meV_per_atom": 30}, "notes_on_the_results": {"notes": ["The formation energy is relative to bcc Na, hcp Lu (ferromagnetic in r²SCAN, unlike the real metal; the moments lower that metal by about 25 meV per Lu atom), fcc Pd (ferromagnetic in r²SCAN, unlike the real metal; the moments lower that metal by about 10 meV per Pd atom) and F₂ molecules.", "The PdF₂ in the mixture lies 2 meV per atom below its usual form, which is in space group P4_2/mnm (COD 2310524).", "No moments survive from a start with parallel spins.", "The band gap is direct, at the zone-boundary point k = (0.5, 0.5, 0). Here k is in the reciprocal axes of the conventional cell."]}, "run_times": {"relaxation_and_ground_state": ["r²SCAN single point, 2 runs (12 atoms): 24 s (245 k-points) and 29 s (75 k-points, spin-polarised) on 4 vCPUs (Intel Xeon).", "r²SCAN relaxation (12 atoms, 75 k-points, 5 steps): 17 s on 4 vCPUs (Intel Xeon).", "r²SCAN single point with band energies, 3 runs (12 atoms, 75 k-points): from 13 s (bands at 24 k-points) to 36 s (bands at 62 k-points) on 4 vCPUs (Intel Xeon), summing to 74 s.", "Together these used 9.6 vCPU-minutes."]}}